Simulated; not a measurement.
{"formula": "Ca2N2Cl", "space_group": "C2/c", "property": "relaxed structure and formation energy", "method": {"name": "r²SCAN", "program": "dft", "known_error": "On compounds other than oxides and halides in our tests, it missed measured formation enthalpies by 0.06 eV per atom and volumes by 1.6% on average. Its competing phases and elements may have used any of our builds. Put on one zero, their energies agreed within 0.13 meV per atom in nine of ten, but about one magnetic run in fifty ended in another state."}, "notes": ["A learned potential took the relaxation's first steps, and DFT finished it. No distortion of lower symmetry was looked for, except any that an order of spins or orbitals brings, so the crystal may be unstable against one.", "The hull is built from a list of measured and predicted phases of these elements, in the same method. Most of those were relaxed by a learned potential and then loosely by DFT, which in a few left the potential's cell as it was.", "The states at the Fermi level are averaged over about 0.1 eV.", "The formation energy is relative to fcc Ca, N₂ molecules and Cl₂ molecules.", "Our list of phases has no other structure of this formula, so none was compared."], "structure": {"cell": {"a": 13.923, "b": 3.883, "c": 6.434, "beta": 103.49}, "sites": [["Ca", "8f", 0.1505, 0.1974, 0.159], ["N", "8f", 0.2203, 0.3652, 0.5273], ["Cl", "4e", 0, 0.7556, 0.25]], "relaxed_in": "r²SCAN", "before_relaxation": {"source": "a calculated one from the Alexandria database", "space_group": "C2/c", "cell": {"a": 14.024, "b": 3.946, "c": 6.469, "beta": 103.41}, "sites": [["Ca", "8f", 0.1517, 0.1941, 0.1526], ["N", "8f", 0.2212, 0.3684, 0.5255], ["Cl", "4e", 0, 0.7667, 0.25]]}}, "values": {"formation_energy_eV_per_atom": -1.4, "energy_above_hull_meV_per_atom": 66, "cohesive_energy_eV_per_atom": 4.41, "band_gap_eV": 0.0, "states_at_fermi_level_per_eV_per_atom": 0.25, "unenhanced_sommerfeld_coefficient_mJ_per_K2_per_mol_of_atoms": 0.59, "density_g_per_cm3": 2.82, "volume_Å3_per_atom": 16.91, "magnetic_order": "none", "dimensions_of_bonding": 3, "is_polar": false, "nearest_neighbours_Å": {"N–N": 1.32, "Ca–N": 2.22, "Ca–Cl": 2.87}, "neighbours": {"Ca": "5 N at 2.22 to 2.71 Å and 3 Cl (1 at 2.87, 1 at 2.96 and 1 at 3.16 Å)", "N": "1 N at 1.32 Å and 5 Ca at 2.22 to 2.71 Å", "Cl": "6 Ca (2 at 2.87, 2 at 2.96 and 2 at 3.16 Å)"}, "shortest_distances_of_other_pairs_Å": {"Ca–Ca": 3.36}, "lowest_mixture_of_other_formulas": [{"formula": "Ca2NCl", "space_group": "R-3m", "share_of_atoms": 0.8, "formation_energy_eV_per_atom": -1.828, "structure_is_from": "the Materials Project"}, {"formula": "N2", "space_group": "Pa-3", "share_of_atoms": 0.2, "formation_energy_eV_per_atom": -0.016, "structure_is_from": "the Materials Project"}], "energy_above_that_mixture_meV_per_atom": 66}, "notes_on_the_results": {"notes": ["Through its 5 N and 3 Cl, Ca shares faces with 4 Ca, edges with 10 Ca, and corners with 3 Ca.", "No moments survive from a start with parallel spins. The first, coarse run had moments, which died in the relaxation.", "Its electrons could fill whole bands, but these overlap the next by at least 1.27 eV."]}, "run_times": {"relaxation_and_ground_state": ["The learned potential PET-MAD, first guess at the structure, which DFT may not use (10 atoms): 16 s on 4 vCPUs (AMD EPYC).", "r²SCAN single point, 2 runs (10 atoms): 14 s (225 k-points, light settings) and 23 s (72 k-points, spin-polarised) on 4 vCPUs (Intel Xeon).", "r²SCAN single point, 2 runs (10 atoms): 9 s (225 k-points, spin-polarised, light settings) and 10 s (600 k-points) on 16 vCPUs (Intel Xeon).", "r²SCAN relaxation, 2 runs (10 atoms, 225 k-points, spin-polarised, 7 steps): 25 to 28 s each on 16 vCPUs.", "r²SCAN single point with band energies (10 atoms, 240 k-points, bands at 348 k-points): 15 s on 16 vCPUs (Intel Xeon).", "Together these used 27 vCPU-minutes."]}}